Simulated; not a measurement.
{"formula": "BaSrCaMgSi2O8", "space_group": "P3m1", "property": "electronic permittivity and Born charges", "method": {"name": "HSE06 perturbation theory, with the ions held, on the structure from r²SCAN", "program": "dft", "known_error": "In our tests of HSE06 on 19 crystals without moments, the electronic permittivity was typically 2% from the measured one, and at worst 35% too low."}, "notes": ["The indices and the reflectance, at normal incidence, hold well below the gap and above the vibrations, and the polarisability is by Clausius and Mossotti's relation. A single permittivity is a mean over directions, and the single index and the reflectance follow from the mean electronic permittivity. The principal indices are listed lowest first, and the birefringence is their spread.", "Tensors have x along a and y in the plane of a and b, and a Born tensor is that of the atom at its site's listed position, with a row for each direction of the field. An element's sites are numbered in the structure's order.", "The remaining notes are on the crystal's structure and ground state.", "The gap in r²SCAN is typically 20 to 30% too narrow, by our tests."], "caution": "Some of these results are doubtful; see the notes after them.", "values": {"electronic_permittivity": 3.07, "refractive_index": 1.75, "principal_refractive_indices": [1.738, 1.738, 1.778], "birefringence": 0.04, "reflectance_below_the_gap": 0.075, "electronic_polarisability_Å3_per_formula_unit": 17.4, "electronic_permittivity_tensor": [[3.02, 0, 0], [0, 3.02, 0], [0, 0, 3.16]], "born_charges_e": [{"site": "Ba", "mean": 2.7, "tensor": [[2.65, 0, 0], [0, 2.65, 0], [0, 0, 2.82]]}, {"site": "Sr", "mean": 2.54, "tensor": [[2.42, 0, 0], [0, 2.42, 0], [0, 0, 2.78]]}, {"site": "Ca", "mean": 2.55, "tensor": [[2.43, 0, 0], [0, 2.43, 0], [0, 0, 2.78]]}, {"site": "Mg", "mean": 2.24, "tensor": [[2.2, 0, 0], [0, 2.2, 0], [0, 0, 2.31]]}, {"site": "Si1", "mean": 2.9, "tensor": [[2.8, 0, 0], [0, 2.8, 0], [0, 0, 3.1]]}, {"site": "Si2", "mean": 2.91, "tensor": [[2.84, 0, 0], [0, 2.84, 0], [0, 0, 3.05]]}, {"site": "O1", "mean": -1.94, "tensor": [[-1.57, 0, 0], [0, -1.57, 0], [0, 0, -2.68]]}, {"site": "O2", "mean": -1.95, "tensor": [[-1.58, 0, 0], [0, -1.58, 0], [0, 0, -2.69]]}, {"site": "O3", "mean": -1.99, "tensor": [[-2.2, 0.31, -0.16], [0.31, -1.84, 0.09], [-0.15, 0.09, -1.94]]}, {"site": "O4", "mean": -1.99, "tensor": [[-2.2, 0.27, -0.19], [0.27, -1.89, 0.11], [-0.18, 0.11, -1.88]]}]}, "structure": {"cell": {"a": 5.463, "c": 6.908}, "sites": [["Ba", "1a", 0, 0, 0], ["Sr", "1b", "1/3", "2/3", 0.3441], ["Ca", "1c", "2/3", "1/3", 0.6645], ["Mg", "1a", 0, 0, 0.5009], ["Si", "1b", "1/3", "2/3", 0.7739], ["Si", "1c", "2/3", "1/3", 0.2262], ["O", "1b", "1/3", "2/3", 0.0046], ["O", "1c", "2/3", "1/3", 0.9923], ["O", "3d", 0.1747, 0.8253, 0.6783], ["O", "3d", 0.8247, 0.1753, 0.3231]], "relaxed_in": "r²SCAN", "starting_structure": "a calculated one from the Materials Project"}, "ground_state": {"method": "r²SCAN", "program": "dft", "energy_above_hull_meV_per_atom": 14, "magnetic_order": "none"}, "notes_on_the_results": {"notes": ["The structure's stability wasn't tested in HSE06. In r²SCAN a vibration at Γ is imaginary, at 136i cm⁻¹."]}, "run_times": {"this_property": ["HSE06 single point (14 atoms, 18 k-points): 13 s on 16 vCPUs (AMD EPYC).", "HSE06 DFPT permittivity and Born charges with their ground state (14 atoms, 18 k-points, further k-points of its own for the field's response): 52 s on 16 vCPUs (AMD EPYC).", "Together these used 17 vCPU-minutes."]}}